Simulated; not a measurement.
{"formula": "YbRu2Si2", "space_group": "I4/mmm", "property": "Bader charges", "method": {"name": "r²SCAN, with Bader's analysis of the density", "program": "our DFT code", "known_error": "In our tests on over 100 crystals, our DFT code's and VASP's mean charges of an element differed by 0.01 e in the median, and by about 0.3 e at most, in perchlorates, where our DFT code's match a calculation with all the electrons."}, "notes": ["A Bader charge is not an oxidation state: in a salt it's usually smaller, and in an alloy it also counts how the atoms share the space.", "Our own script averages the atoms' charges, and gives any maximum of the density on a bond between two like atoms of a non-metal or metalloid to those atoms.", "Electrons between the atoms, as in an electride, count as an atom's unless the density has a maximum there.", "The values leave out spin–orbit coupling.", "The remaining notes are on the crystal's structure and ground state.", "r²SCAN binds trivalent Yb too weakly, by about 0.6 eV for each Yb atom beyond its usual error, and divalent YbCl₂ by 0.4, in our tests against measurement. It also puts Yb's filled 4f levels too high, which narrows the gap of a compound of divalent Yb or closes it."], "caution": "The crystal's structure or ground state is in some doubt; see the notes after the results.", "values": {"mean_charges_e": {"Yb": 1.56, "Ru": -1.1, "Si": 0.32}, "mean_basin_volumes_Å3": {"Yb": 15.1, "Ru": 19.7, "Si": 14.1}}, "structure": {"cell": {"a": 4.167, "c": 9.524}, "sites": [["Yb", "2a", 0, 0, 0], ["Ru", "4d", 0, 0.5, 0.25], ["Si", "4e", 0, 0, 0.3664]], "relaxed_in": "r²SCAN", "starting_structure": "a calculated one from the Materials Project"}, "ground_state": {"method": "r²SCAN", "program": "our DFT code", "energy_above_hull_meV_per_atom": 0, "magnetic_order": "antiferromagnetic"}, "notes_on_the_results": {"notes": ["The remaining notes are on the crystal's structure and ground state.", "DFT often gives a metal weak moments that the real one lacks, so this one's may not be real.", "Spin–orbit coupling takes the ground state's density of states at the Fermi level from 1.16 to 1.77 per eV per atom. So large a change may come from a sharp peak, and is then unreliable.", "Spin–orbit coupling takes the ground state's largest spin moment from 0.36 to 0.24 μB."]}, "run_times": {"this_property": ["Our DFT code, r²SCAN single point with Bader charges (10 atoms, 576 k-points, spin-polarised): 8.9 min on 16 vCPUs (AMD EPYC)."]}}